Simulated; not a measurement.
{"material": "amorphous Hf₇₀Zr₂₀Al₁₀ oxide", "nominal_atomic_percent": {"Al": 3.39, "Hf": 23.73, "O": 66.1, "Zr": 6.78}, "how_its_cells_were_made": "The learned potential PET-MAD-S 1.6 cooled 6 melts of about 101 atoms (starting temperature 4200 to 4500 K) at 93 to 98 K/ps, with its pressure corrected to DFT's, to 45% of their starting temperature, and then to 300 K in a few ps. VASP, in r²SCAN+rVV10 without spin, then relaxed each glass's atoms and volume at 0 K. Springs kept the hot anions from pairing. So fast a quench leaves more disorder than a real glass has, and the composition may really crystallise or unmix.", "cell": "Number 4 of 6. One cell's values scatter about the glass's.", "atoms_in_the_cell": {"Al": 4, "Hf": 24, "O": 66, "Zr": 6}, "structure": {"method": "A learned potential's quench, last relaxed in r²SCAN+rVV10 by our DFT code.", "cubic_cell_side_angstrom": 10.676, "positions_angstrom": {"Al": [[9.86, 10.51, 6.51], [3.22, 6.28, 3.25], [4.81, 4.52, 8.78], [3.15, 3.33, 3.69]], "Hf": [[2.75, 0.06, 7.07], [0.02, 5.3, 3.85], [6.54, 10.39, 4.2], [1.58, 8.02, 5.65], [9.98, 0.38, 2.34], [5.52, 2.61, 6.34], [1.45, 2.89, 9.04], [8.87, 7.98, 4.25], [8.11, 3.66, 9.18], [8.5, 2.42, 4.56], [1.13, 8.27, 1.83], [7.44, 9.07, 7.28], [0.87, 5.24, 0.54], [9.47, 8.11, 10.29], [0.71, 2.42, 5.69], [5.97, 7.73, 1.91], [6.4, 6.99, 9.56], [7.02, 5.6, 6.62], [3.32, 7.73, 9.78], [2.11, 10.51, 10.59], [4.0, 2.65, 0.86], [5.61, 1.21, 9.24], [8.5, 5.4, 1.47], [5.98, 4.44, 3.58]], "O": [[0.53, 9.17, 0.03], [8.16, 7.24, 6.08], [7.84, 3.56, 2.97], [0.96, 3.84, 7.12], [7.92, 0.85, 3.07], [7.59, 3.92, 0.46], [1.95, 8.8, 3.7], [1.33, 0.01, 1.98], [6.44, 5.81, 2.17], [4.79, 10.51, 3.41], [0.75, 9.7, 6.39], [10.56, 7.51, 8.7], [9.92, 2.82, 9.03], [8.81, 6.11, 3.43], [3.32, 9.24, 5.8], [3.21, 3.78, 8.23], [1.15, 4.97, 9.24], [2.15, 3.59, 0.39], [2.95, 9.01, 0.91], [0.03, 7.26, 4.56], [8.69, 4.77, 7.44], [0.95, 6.23, 6.51], [1.81, 3.99, 4.63], [5.83, 6.2, 4.93], [3.07, 6.49, 5.01], [9.91, 3.85, 4.97], [3.18, 7.08, 7.45], [5.12, 3.32, 10.02], [4.4, 1.21, 7.33], [1.41, 1.45, 7.5], [3.86, 4.72, 2.81], [9.97, 9.09, 2.84], [9.45, 5.31, 10.14], [6.26, 10.19, 8.46], [10.24, 6.97, 1.15], [9.62, 1.55, 6.21], [10.33, 4.49, 2.04], [4.34, 7.53, 2.87], [5.55, 2.97, 2.2], [6.0, 9.21, 5.73], [6.79, 1.37, 5.35], [6.67, 5.17, 8.79], [7.65, 7.15, 0.54], [8.0, 7.9, 8.82], [7.18, 8.69, 3.18], [5.55, 1.05, 0.61], [8.61, 9.74, 5.48], [7.06, 3.9, 5.38], [9.34, 1.71, 1.03], [2.04, 6.84, 0.25], [4.51, 3.26, 4.75], [5.19, 8.16, 0.03], [2.79, 9.58, 8.82], [1.58, 6.21, 2.63], [8.8, 9.93, 0.28], [5.01, 4.72, 6.96], [2.32, 1.11, 5.14], [3.38, 1.35, 10.01], [0.72, 1.14, 10.03], [3.01, 1.96, 2.61], [4.44, 6.07, 9.57], [9.1, 10.24, 8.06], [10.39, 1.57, 3.84], [7.58, 1.69, 9.91], [5.95, 7.38, 7.52], [6.62, 2.67, 7.97]], "Zr": [[10.38, 5.69, 8.07], [7.24, 2.09, 1.35], [4.69, 7.62, 5.93], [9.42, 0.77, 9.78], [2.63, 5.09, 6.72], [2.82, 0.02, 3.52]]}}, "density": {"method": "The volume that VASP's r²SCAN+rVV10 gave after the learned potential's quench.", "known_error": "It was 4% from the measured density (root mean square) in 45 oxide glasses and dense films.", "g_per_cm3": 8.18}, "thermal_conductivity": {"method": "Calculated by the harmonic theory of Allen and Feldman, in r²SCAN+rVV10 without spin, by our plane-wave PAW DFT code. That relaxed the cell's atoms again at its volume, to 0.003 eV/Å, and found its force constants by perturbation theory, at 500 eV and Γ. They were interpolated to 4×4×4 wavevectors, with the long-ranged forces of the Born charges. A mode's diffusivity sums its couplings to the others by the heat flux, and we gave that sum's delta function a Gaussian's standard deviation of 1.2 meV, which is four spacings of the lower half of the modes. The modes have Bose–Einstein statistics, and the structure is frozen at every temperature. Anharmonicity, the long free paths of sound waves, any electrons' heat and a film's interfaces are left out.", "known_error": "It usually reads low, and it failed its check on films. For about 55 bulk oxide glasses at room temperature, it gave a median 0.8 of the measured value, and 0.65 to 1.1 for eight in ten. About a quarter of those were measured as diffusivities, which we multiplied by our own heat capacities. For 19 oxide and nitride films the median was 0.8 too, but that range was 0.5 to 1.6, and it predicted the changes between one laboratory's films no better than assuming none. In–Zn and In–Ga–Zn oxides read 0.45 to 0.75, and no oxide of Hf or Zr could be checked. Other temperatures are nearly unchecked, and the cold values can be much lower still, as Si₃N₄'s was at 100 K.", "cautions": ["Some of these results are doubtful; see the notes after them."], "at_300_k_w_per_m_k": 0.873, "along_x_y_and_z_at_300_k_w_per_m_k": [0.912, 0.867, 0.838], "by_temperature_w_per_m_k": {"100 K": 0.419, "150 K": 0.585, "200 K": 0.712, "250 K": 0.805, "300 K": 0.873, "400 K": 0.958, "500 K": 1.01, "600 K": 1.03}, "notes_on_the_results": {"cautions": ["In this cell, some interpolated modes away from Γ are imaginary, and are left out."]}}, "dielectric_response": {"method": "Perturbation theory in r²SCAN+rVV10 by our DFT code, on a shifted 2×2×2 mesh, with the ions' part from the harmonic modes at Γ. One soft mode can dominate that part in a cell.", "known_error": "These weren't themselves checked against measurements. In 356 oxide cells both constants were a median 2% above those of a method in VASP, whose static constant erred by about 25% against measured oxides. That one was 1.6 to 1.8 times too high for five of nine films with much La or Zr, and only 0.4 to 0.6 of the four highest measured constants, those of Nb₂O₅, SrTa₂O₆, LaLuO₃ and a bismuth borate.", "electronic_dielectric_constant": 4.29, "static_dielectric_constant": 21.8, "mean_born_charges_e": {"Al": 2.97, "Hf": 4.97, "O": -2.44, "Zr": 4.97}}, "run_times": ["r²SCAN+rVV10 relaxation, perturbation theory with a field and Allen–Feldman sums in our DFT code (100 atoms): 670 s on 16 vCPUs (AMD EPYC)."]}